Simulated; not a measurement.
{"formula": "Zr2O(AsO4)2", "space_group": "Cmce", "property": "electric field gradients and quadrupole couplings", "method": {"name": "r²SCAN", "program": "dft", "known_error": "In our tests on 74 crystals, 83 quadrupole couplings of various elements lay typically 10% from the measured ones, and within 25% four times in five, though small ones can be far off."}, "notes": ["The gradients are for atoms at rest. Vzz is the tensor's principal value of largest size. A coupling is the size of eQVzz/h, for the isotope's tabulated quadrupole moment Q (Stone, IAEA, INDC(NDS)-0833, 2021). A site's number counts its element's sites in the structure's order.", "The remaining notes are on the crystal's structure and ground state.", "The gap in r²SCAN is typically 20 to 30% too narrow, by our tests."], "values": {"sites": {"Zr": {"Vzz_1e21_V_per_m2": -11.0, "asymmetry": 0.09, "isotope": "91Zr", "quadrupole_coupling_size_MHz": 46.8, "highest_NQR_line_MHz": 14.0}, "As": {"Vzz_1e21_V_per_m2": 6.98, "asymmetry": 0.47, "Vzz_axis": "along a", "isotope": "75As", "quadrupole_coupling_size_MHz": 52.5, "highest_NQR_line_MHz": 27.2}, "O1": {"Vzz_1e21_V_per_m2": -0.85, "asymmetry": 0.1, "isotope": "17O", "quadrupole_coupling_size_MHz": 0.529, "highest_NQR_line_MHz": 0.158}, "O2": {"Vzz_1e21_V_per_m2": 13.6, "asymmetry": 0.14, "isotope": "17O", "quadrupole_coupling_size_MHz": 8.44, "highest_NQR_line_MHz": 2.52}, "O3": {"Vzz_1e21_V_per_m2": 13.9, "asymmetry": 0.14, "isotope": "17O", "quadrupole_coupling_size_MHz": 8.63, "highest_NQR_line_MHz": 2.58}, "O4": {"Vzz_1e21_V_per_m2": 11.7, "asymmetry": 0.4, "isotope": "17O", "quadrupole_coupling_size_MHz": 7.22, "highest_NQR_line_MHz": 2.11}}}, "structure": {"cell": {"a": 6.774, "b": 8.989, "c": 12.305}, "sites": [["Zr", "8f", 0, 0.2017, 0.0574], ["As", "8f", 0, 0.1012, 0.3503], ["O", "4a", 0, 0, 0], ["O", "8f", 0, 0.0777, 0.6198], ["O", "8f", 0, 0.1259, 0.2173], ["O", "16g", 0.1808, 0.1968, 0.4174]], "relaxed_in": "r²SCAN", "starting_structure": "a guess, made by putting other elements into another crystal's structure, and relaxing or resizing it with learned potentials"}, "ground_state": {"method": "r²SCAN", "program": "dft", "energy_above_hull_meV_per_atom": 8, "magnetic_order": "none"}, "notes_on_the_results": {"notes": ["By Löwdin's projections, As's p orbital along the axis of Vzz holds 0.66 electrons, and the two across it 0.64 each on average. These counts move charge from anions to cations, so they compare only between sites with like neighbours, and to about 0.03 electron. In our tests an imbalance of under 0.2 electron followed the gradient poorly.", "The remaining notes are on the crystal's structure and ground state.", "The crystal lies 8 meV per atom above another structure of this formula, one built by analogy with a form of Zr₂P₂O₉, in space group C2/m."]}, "run_times": {"this_property": ["r²SCAN single point with electric field gradients (26 atoms, 96 k-points): 10 s on 16 vCPUs (AMD EPYC).", "r²SCAN single point (26 atoms, 96 k-points): 13 s on 16 vCPUs (AMD EPYC).", "Together these used 6.1 vCPU-minutes."]}}